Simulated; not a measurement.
{"formula": "La2FeIr4Ge3", "space_group": "P-4m2", "property": "orbital make-up of the electronic states", "method": {"name": "r²SCAN, with Löwdin's projections of the states", "program": "our DFT code", "known_error": "In our tests on 61 crystals, our DFT code and VASP agreed within 0.05 eV on a centre and 1 point on a share nine times in ten, but another choice of orbitals often changes a share by 10 to 60% of itself, and typically moves a centre by 0.1 eV, or by 0.3 for an early metal's d and 0.7 for a metal's p."}, "notes": ["Our DFT code projects the states on free atoms' orbitals, made orthogonal by Löwdin's method, and our own script averages over energy, so counts and shares are approximate.", "A shell's centre is the mean energy of the middle 80% of its filled states, over all its element's atoms, and its marks are the means around their 10% and 90% points. Its count includes its share of the bonds, so a formally empty shell has one too.", "Energies are from the Fermi level, and states are counted down to −12 eV, or −17 for La 5d, Ge 4s and Ge 4p. A shell may have gaps between its marks, so its centre is a mean and needn't be a level. Weight in a distant band can pull a mark far out, and the centre too.", "Densities of states are of both spins, and are converged to about 5%, except beside narrow peaks and in dips. Those at the Fermi level are averaged over about 0.1 eV, so beside a steep edge they take in its tail.", "The rest of the states lies in shells that aren't named, such as most elements' outer s, or in no orbital, as between the atoms. Most metals' empty p shells aren't projected on, so their neighbours' counts and shares take in part of that weight.", "The d shell of La is wide enough to take in part of the neighbours' states, so its weight in the filled states and at the Fermi level can be too high.", "The f shell of La is empty in the free atom, so its count is mixed in from other states, and its weight in the filled states and at the Fermi level depends much on the projection.", "These states are calculated without spin–orbit coupling, which would split Ir 5d.", "The remaining notes are on the crystal's structure and ground state.", "r²SCAN puts the magnetic metals Cr, Fe and Co too low in energy beside many of their compounds, so one that has been made can seem unstable, most of all where that element is among its competing phases.", "r²SCAN can give a metal moments that are too large, or that the real one lacks, and can choose the wrong order."], "values": {"filled_shells": {"La 5d": {"electrons_per_atom": 2.2, "centre_eV": -2.85, "lower_mark_eV": -7.8, "upper_mark_eV": -0.3}, "La 4f": {"electrons_per_atom": 0.2, "centre_eV": -2.16, "lower_mark_eV": -5.0, "upper_mark_eV": -0.3}, "Fe 3d": {"electrons_per_atom": 6.5, "centre_eV": -3.43, "lower_mark_eV": -4.9, "upper_mark_eV": -0.9}, "Ir 5d": {"electrons_per_atom": 8.1, "centre_eV": -3.03, "lower_mark_eV": -5.1, "upper_mark_eV": -1.3}, "Ge 4s": {"electrons_per_atom": 1.4, "centre_eV": -9.52, "lower_mark_eV": -10.6, "upper_mark_eV": -4.2}, "Ge 4p": {"electrons_per_atom": 2.8, "centre_eV": -4.01, "lower_mark_eV": -6.4, "upper_mark_eV": -0.9}}, "states_at_the_fermi_level_per_eV_per_atom": 0.52, "mean_states_per_eV_per_atom_in_ranges_from_the_fermi_level": {"−1.5 to 0 eV": 0.54, "−0.3 to 0 eV": 0.61, "0 to 0.3 eV": 0.54, "0 to 1.5 eV": 0.58}, "shares_at_the_fermi_level_percent": {"La 5d": 27, "Ir 5d": 24, "Ge 4p": 19, "Fe 3d": 16, "La 4f": 3, "Ge 4s": 2, "the rest": 10}, "states_at_the_fermi_level_per_eV_per_atom_of_its_element": {"La 5d": 0.7, "La 4f": 0.076, "Fe 3d": 0.81, "Ir 5d": 0.31, "Ge 4s": 0.031, "Ge 4p": 0.33}}, "structure": {"cell": {"a": 4.238, "c": 10.297}, "sites": [["La", "2g", 0, 0.5, 0.2477], ["Fe", "1a", 0, 0, 0], ["Ir", "1c", 0.5, 0.5, 0.5], ["Ir", "1d", 0, 0, 0.5], ["Ir", "2g", 0, 0.5, 0.8714], ["Ge", "1b", 0.5, 0.5, 0], ["Ge", "2g", 0, 0.5, 0.6294]], "relaxed_in": "r²SCAN", "starting_structure": "a calculated one from the Alexandria database"}, "ground_state": {"method": "r²SCAN", "program": "our DFT code", "energy_above_hull_meV_per_atom": 10, "magnetic_order": "antiferromagnetic"}, "notes_on_the_results": {"notes": ["Within 1.5 eV of the Fermi level the density of states, per eV and atom and averaged over about 0.1 eV, is highest (0.96) at the upper end of that range. Within 1.5 eV of the Fermi level it is lowest (0.41) at −0.95 eV."]}, "run_times": {"this_property": ["Our DFT code, r²SCAN single point with density of states (20 atoms, 6×6×6 k-mesh, 12×12×12 k-mesh for the density of states, spin-polarised): 4.5 min on 16 vCPUs (AMD EPYC)."]}}